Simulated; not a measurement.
{"formula": "Ba3Sr12La", "space_group": "P4/mmm", "property": "magnetic moments under pressure", "method": {"name": "r²SCAN, from cells of slightly less and more volume with the shape and atoms relaxed, at 0 K", "program": "dft", "known_error": "In our tests of r²SCAN on three strongly magnetic metals, the net moment's fall with pressure was within 12% of the measured one in two of them, but three times too small in YFe₂, and in 29 crystals whose d ln m/d ln V was 1 or more, another meta-GGA found no magnetic order in half, and typically differed by a factor of two in the rest."}, "notes": ["The remaining notes are on the crystal's structure and ground state.", "r²SCAN can give a metal moments that are too large, or that the real one lacks, and can choose the wrong order."], "caution": "Some of these results are doubtful; see the notes after them.", "values": {"log_moment_slope_with_log_volume": 1.06, "hydrostatic_bulk_modulus_GPa": 10.9}, "structure": {"cell": {"a": 6.661, "c": 20.546}, "sites": [["Ba", "1a", 0, 0, 0], ["Ba", "2g", 0, 0, 0.2636], ["Sr", "1c", 0.5, 0.5, 0], ["Sr", "1d", 0.5, 0.5, 0.5], ["Sr", "2h", 0.5, 0.5, 0.2593], ["Sr", "4i", 0, 0.5, 0.1296], ["Sr", "4i", 0, 0.5, 0.3874], ["La", "1b", 0, 0, 0.5]], "relaxed_in": "r²SCAN", "starting_structure": "a calculated one from the Alexandria database"}, "ground_state": {"method": "r²SCAN", "program": "dft", "energy_above_hull_meV_per_atom": 34, "magnetic_order": "antiferromagnetic"}, "notes_on_the_results": {"notes": ["With 2% less and more volume (steps of 0.02 in ln V), and the shape and atoms relaxed, in the same magnetic order, the pressure changes by +0.22 and −0.21 GPa, which is a bulk modulus of 10.9 GPa. Each 1% of volume changes a by 0.21% and c by 0.58%.", "The integral of the spin density's size, which is 0.57 μB per atom, changes by −2.18% when squeezed and by +2.07% when stretched, so d ln m/d ln V is 1.06.", "Its elastic constants didn't settle whether the structure is mechanically stable, and these results are for it with its symmetry kept."]}, "run_times": {"this_property": ["r²SCAN relaxation in a fixed cell, 7 runs (32 atoms, 64 k-points, spin-polarised): from 2.3 min to 8.8 min (both of those: 3 steps) on 16 vCPUs, summing to 30 min."]}}